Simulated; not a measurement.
{"formula": "Cu2ZnSiS4", "space_group": "Pc", "property": "point defect", "of": {"defect": "Cu on Zn's site"}, "method": {"name": "DD-RSH-CAM supercell at one k-point, with the atoms held where r²SCAN left them after a search in PBEsol, and corrected for its size", "program": "VASP 6.6.1, with our DFT code for the band gap and the permittivities, and pydefect 0.10.1 for the correction", "known_error": "This sort of defect wasn't checked systematically, but donors' levels deeper than 0.1 eV were 0.4 eV from measured ones on average, and anion vacancies' 0.2 eV."}, "notes": ["Charges from +3 to −3 were calculated, in a supercell of 64 atoms whose images lie 11.5 Å apart. There, at one mean-value k-point, away from Γ, VASP relaxed 20 defect structures with PBEsol, and then, with r²SCAN, the best at each charge that the defect held. A relaxation stops, often at its first step in the second functional, once it is predicted to gain under 4 meV more in the first or 8 meV in the second, and that gain is counted. One that runs out of steps may have up to 50 meV left. The size correction (after Kumagai and Oba) uses a static permittivity of 8.5 to 9.0 by axis.", "Only the nearest neighbours are listed, so longer bonds may be left out.", "The remaining notes are on the crystal's structure and ground state.", "r²SCAN puts Cu's and Ag's filled d levels too high, so such a compound's gap is typically 0.6 to 1.1 eV too narrow, and can close."], "caution": "Some of these results are doubtful; see the notes after them.", "structure": {"cell": {"a": 6.112, "b": 6.368, "c": 9.575, "beta": 129.64}, "sites": [["Cu", "2a", 0, 0.1542, 0], ["Cu", "2a", 0.2458, 0.329, 0.7508], ["Zn", "2a", 0.747, 0.3254, 0.2467], ["Si", "2a", 0.5033, 0.1732, 0.499], ["S", "2a", 0.1566, 0.175, 0.5034], ["S", "2a", 0.3762, 0.3297, 0.2586], ["S", "2a", 0.6209, 0.1424, 0.9947], ["S", "2a", 0.8625, 0.3263, 0.7397]], "relaxed_in": "r²SCAN", "starting_structure": "a calculated one from the Materials Project"}, "values": {"host_band_gap_eV": 3.73, "stable_charges": [0, -1], "transition_levels": [{"charges": "0/-1", "above_valence_band_eV": 1.29, "below_conduction_band_eV": 2.44}]}, "ground_state": {"method": "r²SCAN", "program": "our DFT code", "energy_above_hull_meV_per_atom": 0, "magnetic_order": "none"}, "notes_on_the_results": {"notes": ["VASP then ran DD-RSH-CAM on four of the defect's structures and on the perfect cell, with the atoms held. Those are the states that were stable in r²SCAN or might become so, and the hybrid hasn't tested any other charge. The valence-band top is the perfect cell's highest level, moved by r²SCAN's step from its k-point to the true top, and the gap of 3.7 eV is DD-RSH-CAM's by our DFT code. DD-RSH-CAM's share of exact exchange falls from 100% at short range to 15% at long range, which is the inverse of the crystal's electronic permittivity, and is half way between at 0.4 Å. In our tests DD-RSH-CAM gives Cu₂O its measured gap, but makes those of CuCl, CuBr and CuI 0.5 to 0.8 eV too wide.", "As the Fermi level rises through the gap, the defect's charge goes from 0 to −1. (0/−1) lies 1.29 eV above the valence-band top and 2.44 eV below the conduction-band bottom. No positive state was found to be stable in the gap.", "Counting from the valence-band top, the study from r²SCAN's energies, in HSE06's gap of 3.1 eV, has (0/−1) at 0.26 eV. That puts (0/−1) 2.79 eV below HSE06's conduction-band bottom. Not all of that study's levels are settled.", "At a charge of −1, it has 4 S at 2.28 Å, where Zn had 4 S at 2.33 Å. At a charge of 0, with one unpaired electron and 87% of the atoms' spin on one Cu, it has 4 S at 2.28 Å, where Zn had 4 S at 2.33 Å.", "In DD-RSH-CAM some of the charge is in a band at a charge of +1, so that state is left out.", "Where Cu has a partly filled d or f shell, its levels are less sure, since its structures and spins are r²SCAN's, and a hybrid too can misplace such a shell. Not every starting structure settled in the search for a distortion that traps a hole at a charge of −3, so a lower state at a charge of −2 may have been missed.", "These further numbers aren't settled. A state at a charge of +1 isn't counted, since some of the charge is in a band. If it is counted, then by DD-RSH-CAM's own states, at +1, 0, −1 and −3, (+1/0) lies 0.02 eV above the valence-band top. The energy of so spread a hole depends on the cell. At its one k-point, the perfect crystal's highest filled level lies 0.12 eV below the valence-band top, and the hole gains up to 0.26 eV by exchange with itself."]}, "run_times": {"this_property": ["Our DFT code, r²SCAN DFPT permittivity and Born charges with their ground state (16 atoms, 54 k-points, further k-points of its own for the field's response): 32 s on 16 vCPUs (AMD EPYC).", "Our DFT code, RPA@r²SCAN dielectric matrix at one q-point with its ground state (16 atoms, 2 k-points, 1,197 empty bands, 150 eV screening cutoff): 21 s on 16 vCPUs (AMD EPYC).", "Our DFT code, DD-RSH-CAM single point (16 atoms, 36 k-points): 90 s on 16 vCPUs (AMD EPYC).", "Our DFT code, DD-RSH-CAM's screened stand-in single point with band energies (16 atoms, 36 k-points, bands at 3 k-points): 3.1 min on 16 vCPUs (Intel Xeon).", "Our DFT code, r²SCAN single point (16 atoms, 36 k-points): 18 s on 4 vCPUs (Intel Xeon Platinum 8488C).", "Our DFT code, HSE06 single point with band energies (16 atoms, 36 k-points, bands at 3 k-points): 1.7 min on 16 vCPUs (AMD EPYC).", "Our DFT code, r²SCAN single point with band energies (16 atoms, 64 k-points, bands at 4 k-points): 24 s on 4 vCPUs (AMD EPYC).", "Our DFT code, r²SCAN DFPT Γ-point phonons, permittivity and Born charges with their ground state (16 atoms, 54 k-points, further k-points of its own for the field's response): 7.7 min on 4 vCPUs (Intel Xeon Platinum 8259CL).", "pydefect, finite-size charge corrections, 27 runs: 1 to 3 s each on 4 vCPUs, summing to 56 s.", "Its runs, timed or not, include those on the perfect crystal, and the semilocal search for the defect's structures."]}}